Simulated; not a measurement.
{"formula": "NaTaSb2O8", "space_group": "Cmmm", "property": "band gap", "method": {"name": "HSE06, without phonons or spin–orbit coupling, but for the values that name the coupling", "program": "dft", "known_error": "In our tests on 25 oxides of early transition metals to which it gave 2 to 4 eV, HSE06 missed the measured gap, mostly an edge of absorption, by 0.4 eV on average, and was usually too wide."}, "notes": ["The change that spin–orbit coupling makes to the gap is from HSE06 made self-consistent with it."], "structure": {"cell": {"a": 6.619, "b": 6.88, "c": 6.255}, "sites": [["Na", "2a", 0, 0, 0], ["Ta", "2d", 0, 0, 0.5], ["Sb", "4l", 0, 0.5, 0.2447], ["O", "4i", 0, 0.3176, 0], ["O", "4j", 0, 0.3044, 0.5], ["O", "8o", 0.2069, 0, 0.2799]], "relaxed_in": "r²SCAN", "starting_structure": "a calculated one from the Alexandria database"}, "values": {"band_gap_eV": 3.44, "gap_type": "direct", "valence_top_at": "Γ", "conduction_bottom_at": "Γ", "least_direct_gap_eV": 3.44, "band_gap_with_spin_orbit_eV": 3.45, "least_direct_gap_with_spin_orbit_eV": 3.45}, "ground_state": {"method": "r²SCAN", "program": "dft", "energy_above_hull_meV_per_atom": 38, "band_gap_eV": 2.39, "band_gap_with_spin_orbit_eV": 2.4, "magnetic_order": "none"}, "run_times": {"this_property": ["HSE06 single point with band energies (12 atoms, 64 k-points, bands at 3 k-points): 14 s on 16 vCPUs (Intel Xeon).", "HSE06 single point (12 atoms, 32 k-points): 10 s on 16 vCPUs (Intel Xeon).", "HSE06+SOC single point (12 atoms, 32 k-points): 46 s on 16 vCPUs (Intel Xeon).", "Together these used 19 vCPU-minutes."]}}